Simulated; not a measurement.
{"formula": "C14H7N4O12Rb", "space_group": "P-1", "property": "orbital make-up of the electronic states", "method": {"name": "r²SCAN+rVV10, with Löwdin's projections of the states", "program": "our DFT code", "known_error": "In our tests on 61 crystals, our DFT code and VASP agreed within 0.05 eV on a centre and 1 point on a share nine times in ten, but another choice of orbitals often changes a share by 10 to 60% of itself, and typically moves a centre by 0.1 eV, or by 0.3 for an early metal's d and 0.7 for a metal's p."}, "notes": ["Our DFT code projects the states on free atoms' orbitals, made orthogonal by Löwdin's method, and our own script averages over energy, so counts and shares are approximate.", "A shell's centre is the mean energy of the middle 80% of its filled states, over all its element's atoms, and its marks are the means around their 10% and 90% points. Its count includes its share of the bonds, so a formally empty shell has one too.", "What a shell has below the lowest energy that is counted, as in the 2s bands of N, O and F, is left out, so its count can be short.", "Energies are from the valence-band top, and states are counted down to −12 eV, or −17 for Rb 4p. A shell may have gaps between its marks, so its centre is a mean and needn't be a level. Weight in a distant band can pull a mark far out, and the centre too.", "The shares of the highest filled and the lowest empty state are means over any states that are degenerate with them. Those within 0.3 eV can differ, since a flatter band nearby can outweigh that state.", "The rest of the states lies in shells that aren't named, such as most elements' outer s, or in no orbital, as between the atoms. Most metals' empty p shells aren't projected on, so their neighbours' counts and shares take in part of that weight.", "These states are calculated without spin–orbit coupling, which would split Rb 4p.", "The remaining notes are on the crystal's structure and ground state.", "The gap in r²SCAN+rVV10 is typically 20 to 30% too narrow, by our tests."], "structure": {"cell": {"a": 9.187, "b": 9.38, "c": 11.234, "alpha": 69.32, "beta": 84.05, "gamma": 69.27}, "sites": [["Rb", "2i", 0.0967, 0.2364, 0.1334], ["C", "2i", 0.021, 0.4177, 0.7836], ["C", "2i", 0.0407, 0.3022, 0.6096], ["C", "2i", 0.1108, 0.3062, 0.7118], ["C", "2i", 0.1204, 0.1884, 0.5524], ["C", "2i", 0.2614, 0.2016, 0.7512], ["C", "2i", 0.2689, 0.0795, 0.5911], ["C", "2i", 0.2884, 0.5373, 0.9766], ["C", "2i", 0.3373, 0.0908, 0.69], ["C", "2i", 0.3686, 0.6209, 0.2817], ["C", "2i", 0.3705, 0.7196, 0.1574], ["C", "2i", 0.4005, 0.582, 0.76], ["C", "2i", 0.4022, 0.4783, 0.8848], ["C", "2i", 0.4846, 0.675, 0.0738], ["C", "2i", 0.4857, 0.4711, 0.3207], ["O", "2i", 0.0871, 0.423, 0.8722], ["O", "2i", 0.0798, 0.714, 0.595], ["O", "2i", 0.1106, 0.0671, 0.4086], ["O", "2i", 0.1213, 0.5027, 0.252], ["O", "2i", 0.1333, 0.8989, 0.1833], ["O", "2i", 0.2036, 0.6792, 0.9482], ["O", "2i", 0.2517, 0.9694, 0.0068], ["O", "2i", 0.2961, 0.4257, 0.0877], ["O", "2i", 0.3744, 0.4162, 0.5172], ["O", "2i", 0.4096, 0.7624, 0.5076], ["O", "2i", 0.4398, 1.0024, 0.1871], ["O", "2i", 0.44, 0.1176, 0.3233], ["N", "2i", 0.0447, 0.1803, 0.448], ["N", "2i", 0.243, 0.8735, 0.1122], ["N", "2i", 0.497, 0.9825, 0.729], ["N", "2i", 0.4836, 0.3669, 0.4525], ["H", "2i", 0.075, 0.6141, 0.4238], ["H", "2i", 0.2153, 0.4673, 0.1563], ["H", "2i", 0.3173, 0.2059, 0.8292], ["H", "2i", 0.2804, 0.6596, 0.3457], ["H", "2i", 0.3285, -0.0085, 0.5455], ["H", "2i", 0.3121, 0.7008, 0.7274], ["H", "2i", 0.482, 0.756, 0.9772]], "relaxed_in": "r²SCAN+rVV10", "starting_structure": "a measured one from the Crystallography Open Database"}, "values": {"filled_shells": {"Rb 4p": {"electrons_per_atom": 6.0, "centre_eV": -8.31, "lower_mark_eV": -8.6, "upper_mark_eV": -7.4}, "C 2p": {"electrons_per_atom": 2.5, "centre_eV": -4.81, "lower_mark_eV": -8.9, "upper_mark_eV": -1.1}, "O 2p": {"electrons_per_atom": 4.5, "centre_eV": -3.21, "lower_mark_eV": -8.1, "upper_mark_eV": -0.7}, "N 2p": {"electrons_per_atom": 1.8, "centre_eV": -7.69, "lower_mark_eV": -8.6, "upper_mark_eV": -6.5}, "H 1s": {"electrons_per_atom": 0.6, "centre_eV": -5.85, "lower_mark_eV": -9.2, "upper_mark_eV": -3.7}}, "shares_within_0.3_eV_of_the_valence_band_top_percent": {"O 2p": 90, "C 2p": 7, "the rest": 3}, "shares_within_0.3_eV_of_the_conduction_band_bottom_percent": {"O 2p": 41, "C 2p": 32, "N 2p": 24, "the rest": 3}, "shares_of_the_highest_filled_state_percent": {"O 2p": 90, "C 2p": 7, "the rest": 3}, "shares_of_the_lowest_empty_state_percent": {"O 2p": 39, "C 2p": 34, "N 2p": 23, "the rest": 3}}, "ground_state": {"method": "r²SCAN+rVV10", "program": "our DFT code", "energy_above_hull_meV_per_atom": 505, "magnetic_order": "none"}, "notes_on_the_results": {"notes": ["The highest energy at which Rb 4p holds most of the states is −8.26 eV, with no empty range between that and the next filled states.", "The remaining notes are on the crystal's structure and ground state.", "Its volume ends 8% smaller than in the measured structure from which it began. The calculation leaves out thermal and zero-point expansion."]}, "run_times": {"this_property": ["Our DFT code, r²SCAN+rVV10 single point with density of states (76 atoms, 3×3×3 k-mesh, 294-point k-mesh for the density of states): 9.1 min on 16 vCPUs (AMD EPYC)."]}}